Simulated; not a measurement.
{"formula": "Hg0.867Ti0.133Se", "space_group": "F-43m", "property": "random alloy", "of": {"alloy": "Hg1-xTixSe", "x": 0.133}, "method": {"name": "r²SCAN+rVV10 on a special quasirandom cell of 60 atoms, at 0 K and without the entropy of mixing", "program": "The DFT code, and icet 4.0 for the arrangement", "known_error": "We have no test on such alloys, and in our tests on eight alloys of two metals, the mixing energy missed the measured or fitted one by 17 meV per atom on average, and by 48 in Cu–Au."}, "notes": ["The cell's spins were started in the ferromagnetic order that was found for TiSe. No other start was tried, so a lower state may exist, and a real alloy's spins may be disordered. The mixing energy is taken from each end member's own lowest state, which for HgSe has no moments.", "In our tests on metals, r²SCAN made strong magnets' moments 14% too large on average, and gave moments to many that have no magnetic order, which can also shift a mixing energy.", "Without a U, r²SCAN's gap in a compound with moments on an open d shell can be several times too narrow, or missing.", "The cell holds only 4 Ti atoms, so it is a rough stand-in for a random alloy.", "The distances are means over each shared site's 4 nearest atoms."], "caution": "Some of these results are doubtful; see the notes after them.", "values": {"mixing_energy_meV_per_atom": -9.2, "interaction_parameter_eV_per_shared_site": -0.158, "formation_energy_eV_per_atom": -0.318, "net_spin_moment_μB_per_atom": 0.11, "mean_sizes_of_spin_moments_in_atomic_spheres_μB": {"Ti": 1.19}, "density_g_per_cm3": 7.49, "volume_Å3_per_atom": 28.72, "volume_above_vegards_law_percent": 0.8, "mean_nearest_neighbour_distances_Å": {"Hg–Se": 2.67, "Ti–Se": 2.53}}, "structure": {"cell": {"a": 6.124}, "sites": [[{"Hg": 0.867, "Ti": 0.133}, "4a", 0, 0, 0], ["Se", "4c", 0.25, 0.25, 0.25]], "relaxed_in": "r²SCAN+rVV10", "starting_structure": "one between the relaxed HgSe and TiSe, both begun in the structure of HgSe, which is a measured one from the Crystallography Open Database"}, "ground_state": {"method": "r²SCAN+rVV10", "program": "dft", "energy_above_hull_meV_per_atom": 128}, "notes_on_the_results": {"notes": ["By a learned potential, TiSe would distort in this structure and gain 238 meV per atom. Its energy and volume leave that out, while the alloy's cell was free to distort, so the mixing energy may be too low, and the departure from Vegard's law may be the distortion's.", "Among measured and predicted phases the hull is of HgSe (P3_221), TiSe2 (P-3m1) and Hg, and lies 137 meV per atom below the end members in this structure, from which the mixing energy is taken.", "The mixing energy takes the end members on the cell's own k-points, and would be −9.2 meV per atom with them on their usual meshes. In our tests on small cells of metals, the k-points left errors of up to 4 meV per atom in the mixing energy.", "The structure is the supercell's average, in HgSe's symmetry, and the atoms lie up to 0.20 Å from its sites. A learned potential took the relaxation's first steps, and DFT finished it.", "The formation energy is relative to solid Hg, ω-Ti (lower in r²SCAN+rVV10 than its usual form) and trigonal Se.", "The HgSe on the hull lies 24 meV per atom below its usual form, which is in space group F-43m (COD 9000047)."]}, "run_times": {"this_property": ["The learned potential PET-MAD, first guess at the structure, which DFT may not use, 2 runs (2 atoms): 10 to 11 s each on 4 vCPUs.", "r²SCAN+rVV10 single point, 4 runs (2 atoms): from 5 s (6×6×6 k-mesh, spin-polarised) to 7 s (1,024 k-points, spin-polarised, light settings) on 4 vCPUs (AMD EPYC), summing to 22 s.", "r²SCAN+rVV10 relaxation, 2 runs (2 atoms): 11 s (12×12×12 k-mesh, 5 steps) and 12 s (15×15×15 k-mesh, 3 steps) on 4 vCPUs (AMD EPYC).", "r²SCAN+rVV10 single point with band energies, 3 runs (2 atoms, 9×9×9 k-mesh): from 5 s (bands at 2 k-points) to 9 s (bands at 413 k-points) on 4 vCPUs (AMD EPYC), summing to 21 s.", "r²SCAN+rVV10 single point with density of states (2 atoms, 13×13×13 k-mesh): 7 s on 4 vCPUs (AMD EPYC).", "r²SCAN+rVV10+SOC single point with density of states (2 atoms, 13×13×13 k-mesh): 27 s on 4 vCPUs (AMD EPYC).", "r²SCAN+rVV10+SOC single point with band energies (2 atoms, 13×13×13 k-mesh, bands at 7 k-points): 14 s on 4 vCPUs (AMD EPYC).", "r²SCAN+rVV10 single point, 24 runs: from 3 s (2 atoms, 10×10×10 k-mesh, light settings) to 56 s (2 atoms, 1,920 k-points, spin-polarised) on 4 vCPUs, summing to 3.9 min.", "r²SCAN+rVV10 single point, 4 runs (spin-polarised): from 9 s (8 atoms, 432 k-points) to 18 min (60 atoms, 4×4×4 k-mesh) on 16 vCPUs (Intel Xeon), summing to 19 min.", "r²SCAN+rVV10 relaxation, 4 runs (spin-polarised): from 8 s (2 atoms, 9×9×9 k-mesh, 2 steps) to 24 s (2 atoms, 2,000 k-points, 6 steps) on 4 vCPUs (Intel Xeon), summing to 61 s.", "r²SCAN+rVV10 relaxation, 7 runs (spin-polarised): from 5 s (2 atoms, 16×16×16 k-mesh, 2 steps) to 21 min (60 atoms, 3×3×3 k-mesh, 7 steps) on 16 vCPUs, summing to 22 min.", "r²SCAN+rVV10 single point with band energies, 2 runs (2 atoms, 16×16×16 k-mesh, spin-polarised): 16 s (bands at 10 k-points) and 19 s (bands at 145 k-points) on 4 vCPUs (Intel Xeon).", "The learned potential PET-OMat, relaxations of the shaken end members, with the choice of their supercell (60 atoms): 1.8 min on 4 vCPUs (AMD EPYC).", "icet and the learned potential PET-OMat, search for a special quasirandom structure, and its relaxation to start DFT from (60 atoms): 29 s on 4 vCPUs (AMD EPYC).", "Together these used 12 vCPU-hours.", "Of these, the runs added for a random alloy's supercell (methods run: a learned potential, r²SCAN+rVV10) used 12 vCPU-hours.", "A calculation may also rest on runs that weren't added for it.", "Its runs, timed or not, include those on its pure end members."]}}